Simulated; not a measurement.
{"formula": "Rb3LaF7", "space_group": "Cm", "property": "electric field gradients and quadrupole couplings", "method": {"name": "r²SCAN", "program": "dft", "known_error": "In our tests on 74 crystals, none a known magnet or with a U, 83 quadrupole couplings lay typically 10% from the measured ones, but small ones can be far off, and in four salts with nearly degenerate d orbitals Fe's Mössbauer splittings were mostly 1.6 to 3 times too large."}, "notes": ["The gradients are for atoms at rest. Vzz is the tensor's principal value of largest size. A coupling is the size of eQVzz/h, for the isotope's tabulated quadrupole moment Q (Stone, IAEA, INDC(NDS)-0833, 2021). A site's number counts its element's sites in the structure's order.", "The gradients are those of the magnetic state, whose order, uneven filling of the orbitals or slight distortion can give a site a gradient or an asymmetry that the structure's symmetry forbids. Where it makes a site's atoms differ, the largest is given. An NQR line leaves out the hyperfine field of that order, which would split it.", "The remaining notes are on the crystal's structure and ground state.", "r²SCAN can give a metal moments that are too large, or that the real one lacks, and can choose the wrong order."], "caution": "Some of these results are doubtful; see the notes after them.", "values": {"sites": {"Rb1": {"Vzz_1e21_V_per_m2": 2.36, "asymmetry": 0.93, "isotope": "87Rb", "quadrupole_coupling_size_MHz": 7.62, "highest_NQR_line_MHz": 4.33}, "Rb2": {"Vzz_1e21_V_per_m2": -3.65, "asymmetry": 0.71, "isotope": "87Rb", "quadrupole_coupling_size_MHz": 11.8, "highest_NQR_line_MHz": 6.37}, "La": {"Vzz_1e21_V_per_m2": 6.02, "asymmetry": 0.2, "Vzz_axis": "towards a neighbouring F", "isotope": "139La", "quadrupole_coupling_size_MHz": 30.0, "highest_NQR_line_MHz": 6.4}, "F1": {"Vzz_1e21_V_per_m2": -0.75, "asymmetry": 0.25}, "F2": {"Vzz_1e21_V_per_m2": 0.45, "asymmetry": 0.19}, "F3": {"Vzz_1e21_V_per_m2": 1.67, "asymmetry": 0.94}, "F4": {"Vzz_1e21_V_per_m2": 11.9, "asymmetry": 0.11}, "F5": {"Vzz_1e21_V_per_m2": 10.8, "asymmetry": 0.17}}}, "structure": {"cell": {"a": 9.727, "b": 9.258, "c": 7.105, "beta": 132.25}, "sites": [["Rb", "2a", 0, 0, 0], ["Rb", "4b", 0.0108, 0.2708, 0.5629], ["La", "2a", 0.5601, 0, 0.1164], ["F", "2a", 0.3738, 0, 0.212], ["F", "2a", 0.6757, 0, 0.9174], ["F", "2a", 0.8637, 0, 0.503], ["F", "4b", 0.1219, 0.2544, 0.2813], ["F", "4b", 0.3787, 0.1962, 0.8167]], "relaxed_in": "r²SCAN", "starting_structure": "a calculated one from the Alexandria database"}, "ground_state": {"method": "r²SCAN", "program": "dft", "energy_above_hull_meV_per_atom": 88, "magnetic_order": "ferromagnetic", "kind_of_order_is_decided_in_this_method": false}, "notes_on_the_results": {"notes": ["At Rb1, Rb2, F1, F2, F3, F4 and F5, a coarser mesh of k-points may change the gradient by up to a quarter, or by 0.04 × 10²¹ V/m² where it is small.", "Where the asymmetry is near 1, Vzz's sign and axis say little.", "The remaining notes are on the crystal's structure and ground state.", "The magnetic order is undecided, since the lowest states are too close to rank with confidence.", "The ground state's Fermi level lies about 0.2 eV below a gap of about 6.3 eV, with 1 hole between them for every 11 atoms. The crystal's carriers and moments are those of holes in its anions' p bands. A functional without exact exchange spreads such holes too far, and so can a hybrid on the same symmetric structure. A real crystal would probably trap them, on single anions or in bonds between two, and not be a magnetic metal."]}, "run_times": {"this_property": ["r²SCAN single point with electric field gradients, 2 runs (11 atoms, spin-polarised): 70 s (392 k-points) and 3.0 min (810 k-points) on 16 vCPUs (Intel Xeon)."]}}